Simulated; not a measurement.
{"formula": "RbNaCd2Sb2", "space_group": "P-3m1", "property": "Bader charges", "method": {"name": "r²SCAN+rVV10, with Bader's analysis of the density", "program": "our DFT code", "known_error": "In our tests on over 100 crystals, our DFT code's and VASP's mean charges of an element differed by 0.01 e in the median, and by about 0.3 e at most, in perchlorates, where our DFT code's match a calculation with all the electrons."}, "notes": ["A Bader charge is not an oxidation state: in a salt it's usually smaller, and in an alloy it also counts how the atoms share the space.", "Our own script averages the atoms' charges, and gives any maximum of the density on a bond between two like atoms of a non-metal or metalloid to those atoms.", "The values leave out spin–orbit coupling."], "caution": "The crystal's structure or ground state is in some doubt; see the notes after the results.", "structure": {"cell": {"a": 4.839, "c": 9.008}, "sites": [["Rb", "1a", 0, 0, 0], ["Na", "1b", 0, 0, 0.5], ["Cd", "2d", "1/3", "2/3", 0.3437], ["Sb", "2d", "1/3", "2/3", 0.7212]], "relaxed_in": "r²SCAN+rVV10", "starting_structure": "a calculated one from the Alexandria database"}, "values": {"mean_charges_e": {"Rb": 0.76, "Na": 0.82, "Cd": 0.17, "Sb": -0.96}, "mean_basin_volumes_Å3": {"Rb": 30.5, "Na": 9.3, "Cd": 26.4, "Sb": 45.0}}, "ground_state": {"method": "r²SCAN+rVV10", "program": "our DFT code", "energy_above_hull_meV_per_atom": 18, "magnetic_order": "none"}, "notes_on_the_results": {"notes": ["The remaining notes are on the crystal's structure and ground state.", "In r²SCAN+rVV10, a gap as narrow as this crystal's is often half the real one, or less."]}, "run_times": {"this_property": ["Our DFT code, r²SCAN+rVV10 single point with Bader charges (6 atoms, 576 k-points): 31 s on 4 vCPUs (AMD EPYC)."]}}